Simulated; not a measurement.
{"formula": "Ca3GeO", "space_group": "Pnma", "property": "core-level binding energy in X-ray photoemission", "of": {"line": "Ca 2p3/2"}, "method": {"name": "HSE06 without the valence electrons' spin–orbit coupling, with a core electron taken out of one atom in a supercell of 40 atoms, and the valence electrons relaxed (ΔSCF)", "program": "dft", "known_error": "In our tests without moments, this calculation in HSE06 missed 25 measured lines of B to Ti by 0.45 eV on average, mostly on the low side."}, "notes": ["The hole leaves the supercell charged. The DFT code adds 0.17 eV for its periodic images, with the electrons' permittivity of 12.9 to 13.0 that it gives in r²SCAN.", "Counted from the valence band's top, an energy tells as much of that top as of the atom's charge, and a spectrum that is counted from the Fermi level would lie higher.", "The sites of Ca are numbered as the structure lists them, and a value without a site is the mean over its atoms.", "The energies are the calculation's own, with no measured line to set their scale. In the supercell, the DFT code's search for a lower state of the electrons was off. Satellites, vibrations and surfaces are left out."], "caution": "The crystal's structure or ground state is in some doubt; see the notes after the results.", "values": {"binding_energy_from_the_valence_band_top_eV": 345.28, "binding_energy_from_the_valence_band_top_by_site_eV": {"Ca1": 345.3, "Ca2": 345.27}, "counted_from": "the valence band's top"}, "structure": {"cell": {"a": 6.649, "b": 9.413, "c": 6.669}, "sites": [["Ca", "4c", 0.002, 0.25, 0.0384], ["Ca", "8d", 0.2353, 0.0195, 0.7353], ["Ge", "4c", 0.4934, 0.25, -0.0011], ["O", "4a", 0, 0, 0]], "relaxed_in": "r²SCAN", "starting_structure": "a measured one from the Crystallography Open Database"}, "ground_state": {"method": "r²SCAN", "program": "dft", "energy_above_hull_meV_per_atom": 0, "magnetic_order": "none"}, "notes_on_the_results": {"notes": ["The same calculation in plain r²SCAN gives a mean of 347.86 eV. Part of that difference is the core's own, and alike in all of the element's crystals.", "The remaining notes are on the crystal's structure and ground state.", "In r²SCAN, a gap as narrow as this crystal's is often half the real one, or less."]}, "run_times": {"this_property": ["HSE06 single point (20 atoms, 32 k-points): 46 s on 16 vCPUs (AMD EPYC).", "r²SCAN DFPT permittivity and Born charges with their ground state (20 atoms, 90 k-points, 648-point k-mesh for the density and further k-points of its own for the field's response): 7.5 min on 16 vCPUs (AMD EPYC).", "pydefect, image-charge correction: 2 s on 4 vCPUs (AMD EPYC).", "HSE06 ΔSCF core-level binding energy from a ground state and a spin-polarised core-hole run, 2 runs (40 atoms, 16 k-points): 36 to 37 min each on 32 vCPUs.", "r²SCAN single point (20 atoms, 32 k-points): 18 s on 4 vCPUs (AMD EPYC).", "r²SCAN ΔSCF core-level binding energy from a ground state and a spin-polarised core-hole run, 2 runs (40 atoms, 16 k-points): 88 s to 1.7 min each on 16 vCPUs (AMD EPYC).", "Together these used 42 vCPU-hours."]}}